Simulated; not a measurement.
{"formula": "BiCuO2", "space_group": "P2_1/m", "property": "point defect", "of": {"defect": "O vacancy", "site": ["O", "2e", 0.7994, 0.25, 0.9205]}, "method": {"name": "HSE06 supercell at one k-point, with the atoms held where r²SCAN+rVV10 left them after a search in PBEsol, and corrected for its size", "program": "VASP 6.6.1, with our DFT code for the band gap and the permittivities, and pydefect 0.10.1 for the correction", "known_error": "Seven anion vacancies' levels were 0.5 eV from measured ones on average."}, "notes": ["The remaining notes are on the crystal's structure and ground state.", "r²SCAN binds monovalent Cu in oxides too weakly against divalent Cu and the metal, by about 0.1 eV for each Cu atom in our test against measurement. So it makes Cu₂O unstable against CuO and Cu, though the real one is stable.", "r²SCAN+rVV10 puts Cu's and Ag's filled d levels too high, so such a compound's gap is typically 0.8 to 1.5 eV too narrow, and can close."], "caution": "Some of these results are doubtful; see the notes after them.", "values": {"host_band_gap_eV": 1.83, "stable_charges": [2, 0], "further_charges_may_be_stable": true, "transition_levels": [{"charges": "+2/0", "above_valence_band_eV": 0.72, "below_conduction_band_eV": 1.11}]}, "structure": {"cell": {"a": 6.019, "b": 3.559, "c": 6.624, "beta": 117.71}, "sites": [["Bi", "2e", 0.0864, 0.25, 0.2723], ["Cu", "2e", 0.4667, 0.25, 0.8393], ["O", "2e", 0.1248, 0.25, 0.6964], ["O", "2e", 0.7994, 0.25, 0.9205]], "relaxed_in": "r²SCAN+rVV10", "starting_structure": "a calculated one from the Materials Project"}, "ground_state": {"method": "r²SCAN+rVV10", "program": "our DFT code", "energy_above_hull_meV_per_atom": 63, "magnetic_order": "none"}, "notes_on_the_results": {"notes": ["Charges from +2 to 0 were calculated, in a supercell of 64 atoms whose images lie 9.7 Å apart. There, at one mean-value k-point, away from Γ, VASP relaxed eight defect structures with PBEsol, and then, with r²SCAN+rVV10, the best at each charge that the defect held. A relaxation stops, often at its first step in the second functional, once it is predicted to gain under 4 meV more in the first or 8 meV in the second, and that gain is counted. One that runs out of steps may have up to 50 meV left. The size correction (after Kumagai and Oba) uses a static permittivity of 7 to 37 by axis. Of two sites it is on the one that is lowest at a charge of +2, by 0.22 eV in PBEsol. Its other charges were started only there, and on another site its levels may differ.", "VASP then ran HSE06 on three of the defect's structures and on the perfect cell, with the atoms held. Those are the states that were stable in r²SCAN or might become so, and the hybrid hasn't tested any other charge. The valence-band top is the perfect cell's highest level, moved by r²SCAN's step from its k-point to the true top, and the gap of 1.8 eV is HSE06's by our DFT code. These values leave out spin–orbit coupling, which narrows the ground state's gap by 0.07 eV.", "As the Fermi level rises through the gap, the defect's charge goes from +2 to 0. (+2/0) lies 0.72 eV above the valence-band top and 1.11 eV below the conduction-band bottom. It takes more than one electron at once, but there the charge +1 lies 0.10 eV higher, so near that a negative U isn't shown. No negative state was found to be stable in the gap.", "Counting from the valence-band top, the study from r²SCAN+rVV10's energies, in the same gap, has (+2/0) at 0.83 eV.", "At a charge of +2, its nearest Cu (at first 1.82 Å away) moves about 0.15 Å outwards, and its nearest Bi (at first 2.16 Å away) moves about 0.4 Å outwards. At a charge of 0, its nearest Cu (at first 1.82 Å away) moves about 0.3 Å inwards, and its nearest Bi (at first 2.16 Å away) moves about 0.3 Å inwards.", "No run was made at a negative charge, since the search stops where PBEsol shows no level of the defect's own for more electrons, so such a state isn't ruled out.", "The remaining notes are on the crystal's structure and ground state.", "Learned potentials relaxed some other structures of this formula and put them higher, and DFT didn't calculate them, so one may still be lower."]}, "run_times": {"this_property": ["Our DFT code, r²SCAN single point, 2 runs (8 atoms): 7 s (80 k-points) and 12 s (288 k-points) on 4 vCPUs (AMD EPYC).", "Our DFT code, r²SCAN single point with band energies, 3 runs (8 atoms, 80 k-points): from 9 s (bands at 42 k-points) to 17 s (bands at 153 k-points) on 4 vCPUs (AMD EPYC), summing to 35 s.", "Our DFT code, HSE06 single point with band energies (8 atoms, 128 k-points, bands at 2 k-points): 60 s on 16 vCPUs (AMD EPYC).", "Our DFT code, r²SCAN single point with band energies (8 atoms, 150 k-points, bands at 4 k-points): 9 s on 4 vCPUs (AMD EPYC).", "Our DFT code, r²SCAN DFPT Γ-point phonons, permittivity and Born charges with their ground state (8 atoms, 180 k-points, further k-points of its own for the field's response): 44 s on 16 vCPUs (AMD EPYC).", "pydefect, finite-size charge corrections, 9 runs: 2 to 3 s each on 4 vCPUs, summing to 21 s.", "Its runs, timed or not, include those on the perfect crystal, and the semilocal search for the defect's structures."]}}